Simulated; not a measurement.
{"formula": "Ca2Rh", "space_group": "Fm-3m", "property": "Bader charges", "method": {"name": "r²SCAN, with Bader's analysis of the density", "program": "our DFT code", "known_error": "In our tests on over 100 crystals, our DFT code's and VASP's mean charges of an element differed by 0.01 e in the median, and by about 0.3 e at most, in perchlorates, where our DFT code's match a calculation with all the electrons."}, "notes": ["A Bader charge is not an oxidation state: in a salt it's usually smaller, and in an alloy it also counts how the atoms share the space.", "Our own script averages the atoms' charges, and gives any maximum of the density on a bond between two like atoms of a non-metal or metalloid to those atoms.", "Electrons between the atoms, as in an electride, count as an atom's unless the density has a maximum there.", "The remaining notes are on the crystal's structure and ground state.", "A real form can lie above another if it is made at high pressure or temperature. DFT can also misrank two forms, as r²SCAN puts rutile above anatase, and hcp Co above bcc."], "caution": "The crystal's structure or ground state is in some doubt; see the notes after the results.", "structure": {"cell": {"a": 6.878}, "sites": [["Ca", "8c", 0.25, 0.25, 0.25], ["Rh", "4a", 0, 0, 0]], "relaxed_in": "r²SCAN", "starting_structure": "a calculated one from the Materials Project"}, "values": {"mean_charges_e": {"Ca": 1.21, "Rh": -2.42}, "mean_basin_volumes_Å3": {"Ca": 16.8, "Rh": 47.9}}, "ground_state": {"method": "r²SCAN", "program": "our DFT code", "energy_above_hull_meV_per_atom": 118, "magnetic_order": "none"}, "notes_on_the_results": {"notes": ["The remaining notes are on the crystal's structure and ground state.", "Another structure of this formula, one from Alexandria in space group I4/mcm, lies 101 meV per atom below the crystal."]}, "run_times": {"this_property": ["Our DFT code, r²SCAN single point with Bader charges (3 atoms, 14×14×14 k-mesh): 8 s on 4 vCPUs (AMD EPYC)."]}}